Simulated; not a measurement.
{"title": "SiH₃* → SiH₂* + H*, at the two atoms of one dimer (Si–SiH₃ and Si–H) on Si(001)-2×1, with one C atom just under the site", "sort": "decomposition of an adsorbed fragment", "process": "epitaxy on Si from the vapour, or its doping, pretreatment or contamination", "equation": "SiH₃* → SiH₂* + H*", "surface": "Si(001)-2×1, with one C atom just under the site: rows of dimers, eight to a cell. It is clean but for the reacting site. The site is the two atoms of one dimer (Si and Si), of which the first bears SiH₃ and the second H. In the equation, * marks a group on the surface.", "series": [{"series": "decomposition of an adsorbed fragment, as a guest atom changes (reaction: SiH₃* → SiH₂* + H*; crystal: Si; face: (001)-2×1; cover of the other sites: none; other atom's group: H; at the two atoms of one dimer (Si–SiH₃ and Si–H))", "what_changes": "a guest atom", "here": "with one C atom just under the site"}, {"series": "decomposition of an adsorbed fragment, as the reaction changes (crystal: Si; face: (001)-2×1; cover of the other sites: none; site: the two atoms of one dimer; other atom's group: H; a guest atom: with one C atom just under the site)", "what_changes": "the reaction", "here": "SiH₃* → SiH₂* + H*, at the two atoms of one dimer (Si–SiH₃ and Si–H)"}], "method": {"slab": "The slab has 7 atomic layers, and was built at the bulk's r²SCAN+rVV10 lattice constants. Its lowest two layers are held, as is the underside's ending of H. The top's reconstruction and cover were chosen, and weren't tested against others. For this record DFT relaxed all but the 64 held atoms of the slab's 149 (Si₁₁₂CH₃₆), in a periodic cell of 15.37 by 15.37 Å at 90° (2.36 nm²) that is 25 Å high.", "dft": "Plane-wave PAW DFT in our DFT code, with a cutoff of 510 eV (around which the plane waves fade out), the single k-point (0.25, 0.25), Gaussian smearing of 0.02 eV and a dipole correction. Structures were converged on r²SCAN+rVV10's own forces, to 0.03 eV/Å unless a doubt says otherwise, by our optimiser, in which a learned potential only chooses the next point. Each energy is then a single point with a search for lower electronic states, magnetic ones included. The values in HSE06-D3(BJ), rev-vdW-DF2 and RPBE are such single points on r²SCAN+rVV10's structures, and not those methods' own minima or saddles. RPBE has no dispersion term, so can put a state that dispersion binds, as it does a large adsorbed molecule, far too high.", "search": "Paths were searched with the potential PET-MAD (PET-MAD-S 1.6, learned from r²SCAN without spin), with D3(BJ) added. From 13 choices of reacting atoms it relaxed 106 poses with the bonds half made, tried to climb from 16 of them to saddles, and drove the bonds from 26 other starts, and found 6 paths, repeats included. The choices were of these sorts: the group's H moves to a surface Si atom that is two bonds from its site, and its Si atom bonds to a surface Si atom that is bonded to its site; the group's H moves to a surface Si atom that is two bonds from its site, and its Si atom bonds to a surface Si atom that is two bonds from its site; the group's H moves to a surface Si atom that is two bonds from its site, and its Si atom bonds to a surface Si atom that is three or more bonds from its site; the group's H moves to a surface Si atom that is three or more bonds from its site, and its Si atom bonds to a surface Si atom that is bonded to its site; the group's H moves to a surface Si atom that is three or more bonds from its site, and its Si atom bonds to a surface Si atom that is two bonds from its site; the group's H moves to a surface Si atom that is three or more bonds from its site, and its Si atom bonds to a surface Si atom that is three or more bonds from its site. One of the lowest paths was then tried in DFT. Each saddle has a negative curvature in DFT, and was followed down on both sides. A lower path, or another reaction altogether, may exist.", "zero_point_terms": "They are harmonic, from the vibrations of 14 atoms at and around the reacting bonds, with all the others held. Each is for r²SCAN+rVV10's own states, and needn't suit a method whose value is between others.", "warnings": "The optimiser's points go through the program's interface for dynamics, which can warn of a trajectory's energy whenever the search jumps to an unrelated structure. A real change of electronic state at a given structure shows against its single point, and is then listed as a doubt."}, "known_errors": ["This sort of step missed our check against measurements. Against a barrier that we estimated from the measured lifetime of SiH₃ on Si(001) and an assumed prefactor, with zero-point terms added and the lowest of our mechanisms, r²SCAN+rVV10 was 0.34 eV too low (36% of its size). On the same structures the error was 0.34 eV (37%) in HSE06-D3(BJ), 0.53 eV (56%) in rev-vdW-DF2, 0.40 eV (43%) in RPBE.", "In 94 random steps of this kind, a second search with two to four times the tries found a path more than 0.1 eV lower, or one with no barrier, in 6, where barriers averaged 1.0 eV. Six slower ones hadn't ended, and neither search can find a mechanism that wasn't among its routes.", "On our structures, mostly of non-metals, VASP's single points repeated 133 of r²SCAN+rVV10's barriers to 0.008 eV on average (1% of their mean size), and 159 reaction energies to 0.012 eV (1%). A finer k-mesh moved such values by under 0.01 eV on average (under 1%), and by 0.17 eV at most.", "Energies are electronic ones, extrapolated to no smearing, with no zero-point, thermal or entropy terms and no spin–orbit coupling. They hold for this slab and coverage, and the slab's size wasn't varied for this case."], "doubts": ["Some of these results are doubtful; see the notes after them."], "reacting_bonds": {"site_and_mechanism": "the group's H moves to a surface Si atom that is three or more bonds from its site, and its Si atom bonds to a surface Si atom that is two bonds from its site", "bonds_to_form": ["H147–Si10", "Si146–Si7"], "bonds_to_break": ["Si146–H147"]}, "outcome": "One saddle was found on the path.", "values": [{"quantity": "barrier", "definition": "The energy of the saddle less that of the surface before the step.", "eV": null}, {"quantity": "reverse barrier", "definition": "The energy of the saddle less that of the path's end.", "eV": null}, {"quantity": "reaction energy", "definition": "The energy of the path's end less that of the surface before the step. It's negative where the step releases energy. The product is the minimum in which this path ends, relaxed again from a start with unpaired spins, and may not be the lowest.", "eV": {"r²SCAN+rVV10": -1.28, "HSE06-D3(BJ)": -1.2, "rev-vdW-DF2": -0.9, "RPBE": -0.84}, "agreement": "The slab's 3 methods with dispersion agree on the sign, and span 0.38 eV, or 30% of r²SCAN+rVV10's value. RPBE, without dispersion, has the same sign as r²SCAN+rVV10.", "zero_point_term_to_add_eV": {"r²SCAN+rVV10": 0.03}}, {"quantity": "reaction energy to the lowest product found", "definition": "The same equation's energy, to the lowest product of a separate search over sites and conformers, which a learned potential proposed and DFT relaxed. No path to that product was calculated. This case's series take this value. Its route or site, before it relaxed: the group's H moves to a surface Si atom that is three or more bonds from its site, and its Si atom bonds to a surface Si atom that is two bonds from its site. In it Si7 is bonded to C23, Si146, Si19 and Si8; Si8 is bonded to H148, Si24, Si20 and Si7; Si146 is bonded to H149, H147, Si7 and Si11; H148 is bonded to Si8.", "eV": {"r²SCAN+rVV10": -1.46, "HSE06-D3(BJ)": -1.45, "rev-vdW-DF2": -1.27, "RPBE": -1.21}, "agreement": "The slab's 3 methods with dispersion agree on the sign, and span 0.19 eV, or 13% of r²SCAN+rVV10's value. RPBE, without dispersion, has the same sign as r²SCAN+rVV10."}], "notes": ["No rate is given, since the barrier or the vibrations that were calculated don't support one.", "HSE06-D3(BJ)'s values are less sure, since the program warned of the surface before the step, the saddle and the path's end (dispersion reference change)."], "states": {"about": "All of these are r²SCAN+rVV10's, unless a key names another method. An atom's number is its place in the cell, and a bonded neighbour is any atom within about 1.3 times the sum of the covalent radii, which at a saddle can be a mere contact. Energies count from the surface before the step, with any arriving gas far away. An imaginary wavenumber is from DFT's curvature along a direction that the optimiser's model gave, so its size is a lower limit. Stiff vibrations are the harmonic ones above 1300 cm⁻¹, of the atoms around the reacting bonds alone. Bader's charges are left out where their basins were doubtful, and on a slab with covalent bonds between like atoms, where their signs can mislead. Löwdin's are on another scale, and are too positive by the electrons that their orbitals miss, as their mean shows. Atoms' moments are Hirshfeld's. A slab's gap and edges are those of the whole thin slab at its k-points, surface states and underside included, so they aren't the material's own. Those points omit Γ, so they can overstate even the slab's gap, and serve only to compare states. The dipole is the whole cell's, and is positive where its positive end is on top.", "in_order": [{"state": "the surface before the step", "is": "a minimum", "energy_eV": 0.0, "lengths_Å": {"H147–Si10": 3.38, "Si146–Si7": 4.05, "Si146–H147": 1.49}, "stiff_vibrations_per_cm": [2178, 2191, 2223], "bonded_neighbours_Å": {"Si7": "C23 1.93, Si8 2.34, Si19 2.37", "Si10": "Si26 2.33, Si22 2.34, Si9 2.35", "Si146": "H149 1.48, H148 1.49, H147 1.49, Si11 2.34", "H147": "Si146 1.49"}, "loewdin_charges_e": {"Si7": 0.48, "Si10": 0.23, "Si146": 0.4, "H147": -0.08, "mean of all atoms": 0.04}, "gap_eV": {"r²SCAN+rVV10": 0.58, "HSE06-D3(BJ)": 0.95}, "band_edges_from_the_vacuum_eV": {"r²SCAN+rVV10": {"highest_filled": -5.26, "lowest_empty": -4.67}, "HSE06-D3(BJ)": {"highest_filled": -5.42, "lowest_empty": -4.47}}, "dipole_e_Å": -0.25}, {"state": "the path's start", "is": "a minimum", "energy_eV": 0.0, "lengths_Å": {"H147–Si10": 3.39, "Si146–Si7": 4.04, "Si146–H147": 1.49}}, {"state": "the saddle", "is": "a saddle", "energy_eV": 0.96, "lengths_Å": {"H147–Si10": 1.77, "Si146–Si7": 3.1, "Si146–H147": 1.86}, "angles_deg": {"Si146–H147–Si10": 143, "H147–Si146–Si7": 141}, "imaginary_wavenumber_per_cm": 384, "stiff_vibrations_per_cm": [2172, 2229], "bonded_neighbours_Å": {"Si7": "C23 2.00, Si8 2.39, Si19 2.47", "Si10": "H147 1.77, Si22 2.34, Si26 2.34, Si9 2.56", "Si146": "H148 1.48, H149 1.48, H147 1.86, Si11 2.38", "H147": "Si10 1.77, Si146 1.86"}, "loewdin_charges_e": {"Si7": 0.13, "Si10": 0.2, "Si146": 0.42, "H147": -0.11, "mean of all atoms": 0.04}, "gap_eV": {"r²SCAN+rVV10": 0.5, "HSE06-D3(BJ)": 0.86}, "dipole_e_Å": -0.11}, {"state": "the path's end", "is": "a minimum", "energy_eV": -1.28, "lengths_Å": {"H147–Si10": 1.49, "Si146–Si7": 2.38, "Si146–H147": 4.2}, "stiff_vibrations_per_cm": [2154, 2166, 2209], "bonded_neighbours_Å": {"Si7": "C23 1.98, Si146 2.38, Si8 2.43, Si19 2.44", "Si10": "H147 1.49, Si26 2.36, Si22 2.37, Si9 2.41", "Si146": "H149 1.49, H148 1.49, Si11 2.37, Si7 2.38", "H147": "Si10 1.49"}, "loewdin_charges_e": {"Si7": 0.28, "Si10": 0.16, "Si146": 0.31, "H147": -0.04, "mean of all atoms": 0.04}, "moments_muB": {"cell": 0.0, "Si9": -0.57, "Si8": 0.56}, "gap_eV": {"r²SCAN+rVV10": 0.71, "HSE06-D3(BJ)": 1.06}, "dipole_e_Å": -0.08}]}, "structures": {"about": "Positions in Å of the reacting groups and the atoms that hold them, with the vacuum along +z. The slab is periodic in its plane, so two bonded atoms may be printed a cell apart. The minima and saddles are r²SCAN+rVV10's.", "the path's start": "Si7 8.57 4.07 14.21; Si8 10.71 3.95 15.14; Si9 0.71 7.67 15.25; Si10 2.94 7.65 14.52; Si11 8.31 7.29 14.63; Si19 7.73 1.90 13.76; Si22 3.95 5.66 13.81; C23 7.93 5.74 13.47; Si26 3.74 9.71 13.78; Si146 7.16 6.97 16.65; H147 5.70 7.11 16.41; H148 7.42 5.59 17.14; H149 7.59 7.96 17.67", "the saddle": "Si7 8.09 4.33 14.73; Si8 10.43 3.94 14.43; Si9 0.89 7.65 15.41; Si10 3.39 7.62 14.81; Si11 8.06 7.28 14.57; Si19 7.72 2.08 13.79; Si22 3.93 5.66 13.66; C23 7.82 5.77 13.36; Si26 3.77 9.68 13.76; Si146 6.39 6.54 16.08; H147 4.80 7.47 15.86; H148 5.67 5.31 15.67; H149 6.53 6.65 17.56", "the path's end": "Si7 8.22 4.27 14.62; Si8 10.62 3.95 14.85; Si9 0.88 7.67 14.93; Si10 3.28 7.68 14.95; Si11 8.27 7.23 14.63; Si19 7.75 2.02 13.80; Si22 3.95 5.72 13.79; C23 7.91 5.76 13.35; Si26 3.73 9.67 13.78; Si146 7.47 5.76 16.31; H147 3.75 7.72 16.37; H148 5.98 5.77 16.39; H149 8.05 5.76 17.68"}, "notes_on_the_results": {"doubts": ["A further relaxation, which began with an unpaired electron on each lone dangling bond, lowered the path's end by 0.43 eV in r²SCAN+rVV10, and the values use that form. The way to it wasn't calculated, and any other state with two such bonds may be too high by about as much.", "The program warned of the lowest product in HSE06-D3(BJ) (dispersion reference change).", "A lower electronic state turned up at the path's start, and was relaxed there. The path itself was followed in a higher one."]}, "run_times": ["relaxations with the learned potential PET-MAD and D3(BJ) (149 atoms): 82 s on 8 vCPUs (AMD EPYC).", "r²SCAN+rVV10 relaxation in our DFT code, with the learned potential PET-MAD choosing the steps, 17 runs (149 to 151 atoms): 45 to 639 s each on 16 vCPUs (AMD EPYC, Intel Xeon).", "r²SCAN+rVV10 single point in our DFT code, with a search for lower electronic states, 19 runs (149 atoms): 130 to 933 s each on 16 vCPUs (AMD EPYC, AMD EPYC 9755, Intel Xeon).", "search for the step's paths with the learned potential PET-MAD and D3(BJ) (149 atoms): 7,452 s on 16 vCPUs (AMD EPYC).", "r²SCAN+rVV10 search for saddles and their ends in our DFT code, with the learned potential PET-MAD choosing the steps (149 atoms): 479 s on 16 vCPUs (AMD EPYC).", "rev-vdW-DF2 single point in our DFT code, with a search for lower electronic states, 2 runs (149 atoms): 68 to 101 s each on 16 vCPUs (AMD EPYC, Intel Xeon).", "RPBE single point in our DFT code, with a search for lower electronic states, 2 runs (149 atoms): 49 to 52 s each on 16 vCPUs (AMD EPYC).", "HSE06-D3(BJ) single point in our DFT code, with a search for lower electronic states (149 atoms): 21 s on one H200.", "rev-vdW-DF2 single points on 2 structures in our DFT code, with a search for lower electronic states (149 atoms): 299 s on 16 vCPUs (AMD EPYC).", "RPBE single points on 2 structures in our DFT code, with a search for lower electronic states (149 atoms): 337 s on 16 vCPUs (Intel Xeon).", "HSE06-D3(BJ) single points on 2 structures in our DFT code, with a search for lower electronic states (149 atoms): 1,509 s on 16 vCPUs (Intel Xeon).", "r²SCAN+rVV10 force constants by finite differences in our DFT code, 3 runs (149 atoms): 791 to 3,245 s each on 16 vCPUs (AMD EPYC).", "search for the lowest product with the learned potential PET-MAD and D3(BJ) (149 atoms): 586 s on 16 vCPUs (AMD EPYC).", "HSE06-D3(BJ) single point in our DFT code, with a search for lower electronic states (149 atoms): 1,039 s on 16 vCPUs (Intel Xeon)."]}